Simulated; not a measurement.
{"formula": "PuSn4Te5", "space_group": "I4/mmm", "property": "magnetic ground state among collinear orders", "method": {"name": "r²SCAN+rVV10", "program": "dft", "known_error": "On compounds of Ce, Yb and the actinides in our tests, it told rightly whether a magnet has a net moment or is an antiferromagnet in 29 of 41, and gave moments to 30 of 43 that have no magnetic order."}, "notes": ["The moments are spins alone, and a site's is that within a sphere whose radius is about 0.4 of its atom's shortest bond.", "A label such as Te1 counts that element's sites, in the structure's order.", "The values with spin–orbit coupling rest on a further run, with no atom moved and the spins started along c. All the others leave it out. A small change in an actinide's spin doesn't show that the coupling matters little.", "The polarisation is averaged over about 0.1 eV.", "A partly filled 5f shell has several states in r²SCAN, and a calculation can end in one that is up to 0.1 eV per atom above the lowest, with another gap and another ranking of the magnetic orders. In our tests, r²SCAN's volumes for metals with moments on plutonium ran from 6% too small to 10% too large.", "The moments on plutonium are the spins alone, without the orbital moment, which opposes the spin and is usually as large or larger. The real moments on plutonium, and their order, may be quite different, and in many such metals they vanish. With five 5f electrons plutonium's real moment is about 1 μB at most, and with six it is zero, so a larger spin here doesn't mean a larger real moment.", "r²SCAN+rVV10 can give a metal moments that are too large, or that the real one lacks, and can choose the wrong order."], "caution": "Some of these results are doubtful; see the notes after them.", "structure": {"cell": {"a": 4.487, "c": 31.879}, "sites": [["Pu", "2a", 0, 0, 0], ["Sn", "4e", 0, 0, 0.2016], ["Sn", "4e", 0, 0, 0.3995], ["Te", "2b", 0, 0, 0.5], ["Te", "4e", 0, 0, 0.1009], ["Te", "4e", 0, 0, 0.2999]], "relaxed_in": "r²SCAN+rVV10", "starting_structure": "a calculated one from the Alexandria database"}, "values": {"magnetic_order": "ferromagnetic", "kind_of_order_is_decided_in_this_method": false, "net_moment_μB_per_formula_unit": 5.77, "magnetisation_T": 0.21, "site_moments_μB": {"Pu": 5.39, "Te1": -0.07}, "spin_polarisation_at_fermi_level_percent": 24, "with_spin_orbit": {"sizes_of_spin_moments_μB": {"Pu": 5.18}, "net_spin_moment_μB_per_formula_unit": 5.57}, "without_it_on_the_same_k_points": {"sizes_of_spin_moments_μB": {"Pu": 5.39}, "net_spin_moment_μB_per_formula_unit": 5.76}, "list_of_orders": [{"order": "spins opposed in none of the Pu–Pu pairs at 4.49 Å, none at 6.35 Å and all at 16.25 Å", "energy_meV_per_magnetic_atom": -29}, {"order": "spins opposed in half of the Pu–Pu pairs at 4.49 Å, all at 6.35 Å and half at 16.25 Å", "energy_meV_per_magnetic_atom": -2.4}, {"order": "parallel spins", "energy_meV_per_magnetic_atom": 0}, {"order": "spins opposed in all of the Pu–Pu pairs at 4.49 Å, none at 6.35 Å and half at 16.25 Å", "energy_meV_per_magnetic_atom": 67}]}, "ground_state": {"method": "r²SCAN+rVV10", "program": "dft", "energy_above_hull_meV_per_atom": 58}, "notes_on_the_results": {"notes": ["By their coarse meshes of k-points, the list's energies can be several meV off.", "The magnetic order is undecided, since the lowest states are too close to rank with confidence. One of them has opposed spins and no net moment, and the values are for another. The pairs that Te bridges at over 140° are Pu–Te–Pu at 6.35 Å (180°).", "This is the lowest state found from eight collinear starts. The list's distances and energies, per Pu, are from rougher runs with fewer k-points, on the structure relaxed from parallel spins. With the two compared states relaxed and with the full k-points, the best other state lies 1.6 meV per Pu higher.", "The rougher runs and the final ones disagree by far more than their k-points explain, so they probably reached different fillings of the orbitals. So the differences from parallel spins in the list aren't couplings of the spins, and the order is in doubt.", "It isn't a half-metal: the minority spin has a gap of 0.36 eV, but the Fermi level lies 0.21 eV above it. DFT can miss strong correlation in the 5f bands of plutonium, so the real states at the Fermi level may be quite different.", "Spin–orbit coupling takes the ground state's density of states at the Fermi level from 0.29 to 0.82 per eV per atom. So large a change may come from a sharp peak, and is then unreliable."]}}